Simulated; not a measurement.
{"formula": "W2Ni3Si", "space_group": "P6_3/mmc", "property": "plasma frequency and Fermi velocity", "method": {"name": "r²SCAN", "program": "The DFT code and BoltzTraP2 26.3.1", "known_error": "In our tests on 28 metals, its plasma frequencies missed the measured ones by 13% in the median and were mostly too high, most of all in the magnets Fe and FeSn, at 1.7 and 2.6 times the measured."}, "notes": ["BoltzTraP2 interpolated the bands from 1911 irreducible k-points. The sums over the Fermi surface are at 300 K, without spin–orbit coupling. The plasma frequency is Drude's, unscreened. All electrons are taken to have one mean free path λ, which isn't calculated. Correlations that make electrons heavier are left out.", "These are the figures of the magnetic order that is given, and can change much with that order."], "caution": "The crystal's structure or ground state is in some doubt; see the notes after the results.", "structure": {"cell": {"a": 4.722, "c": 7.471}, "sites": [["W", "4f", "1/3", "2/3", 0.0654], ["Ni", "6h", 0.8304, 0.6608, 0.25], ["Si", "2a", 0, 0, 0]], "relaxed_in": "r²SCAN", "starting_structure": "a calculated one from the Materials Project"}, "values": {"plasma_frequency_eV": 2.97, "rms_fermi_velocity_1e5_m_per_s": 2.46, "resistivity_times_mean_free_path_1e-16_ohm_m2": 14.7, "lowest_plasma_frequency_eV": 2.88, "highest_plasma_frequency_eV": 3.15, "resistivity_times_mean_free_path_along_best_axis_1e-16_ohm_m2": 13.0, "resistivity_times_mean_free_path_along_worst_axis_1e-16_ohm_m2": 15.7, "spin_polarisation_of_current_percent": -3}, "ground_state": {"method": "r²SCAN", "program": "dft", "energy_above_hull_meV_per_atom": 7, "magnetic_order": "ferromagnetic", "kind_of_order_is_decided_in_this_method": false}, "notes_on_the_results": {"notes": ["The plasma frequency is 2.88 eV in the ab plane and 3.15 along c, with a root mean square of 2.97.", "The resistivity times λ is 15.7 × 10⁻¹⁶ Ω m² in the ab plane and 13.0 along c, with a harmonic mean of 14.7.", "The mean plasma frequency is 2.07 eV for the majority spin and 2.14 eV for the minority spin, which add in squares. In these sums the two spins have 0.28 and 0.39 states per eV and atom, with root-mean-square velocities of 2.63 and 2.32 × 10⁵ m/s. With one relaxation time, the current's spin polarisation is 3%, in favour of the minority spin.", "The remaining notes are on the crystal's structure and ground state.", "The crystal lies 7 meV per atom above another structure of this formula, one from our own calculations in space group R-3m.", "The magnetic order is undecided, since the lowest states are too close to rank with confidence. DFT often gives a metal weak moments that the real one lacks, so this one's may not be real."]}, "run_times": {"this_property": ["r²SCAN single point with band energies, 14 runs (12 atoms, 968 k-points, spin-polarised): from 19 s (bands at 120 k-points) to 48 s (bands at 320 k-points) on 16 vCPUs, summing to 7.5 min.", "BoltzTraP2, band interpolation and Boltzmann transport, 5 runs (12 atoms): from 4 s (14 bands, 56 irreducible k-points) to 36 s (15 bands, 1,911 irreducible k-points) on 4 vCPUs (AMD EPYC), summing to 60 s.", "Together these used 2.1 vCPU-hours."]}}